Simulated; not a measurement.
{"formula": "SiS2", "space_group": "Ibam", "property": "point defect", "of": {"defect": "Cl on S's site"}, "method": {"name": "r²SCAN+rVV10 supercell at one k-point, searched from several starting structures in PBEsol, corrected for its size, and set against HSE06's band edges", "program": "VASP 6.6.1, with our DFT code for the band edges and the permittivity, and pydefect 0.10.1 for the correction", "known_error": "Twenty donors' levels were 0.15 eV from measured ones on average, but the seven deeper than 0.1 eV were 0.4 off and the worst 1.4; formation energies were 0.5 eV off for Schottky and Frenkel pairs, nearly all in halides, and a like calculation of neutral oxygen vacancies was 0.8 eV off."}, "notes": ["Charges from +1 to −1 were calculated, in a supercell of 48 atoms whose images lie 11.0 Å apart. There, at one mean-value k-point, away from Γ, VASP relaxed nine defect structures with PBEsol, and then, with r²SCAN+rVV10, the best at each charge that the defect held. A relaxation stops, often at its first step in the second functional, once it is predicted to gain under 4 meV more in the first or 8 meV in the second, and that gain is counted. One that runs out of steps may have up to 50 meV left. The size correction (after Kumagai and Oba) uses a static permittivity of 3.7 to 7.7 by axis.", "The remaining notes are on the crystal's structure and ground state.", "The crystal lies 7 meV per atom above another structure of this formula, one from the Materials Project in space group P2_1/c, whose strongest bonds, judged by their lengths, form layers.", "A real form can lie above another if it is made at high pressure or temperature. DFT can also misrank two forms, as r²SCAN puts rutile above anatase, and hcp Co above bcc.", "The gap in r²SCAN+rVV10 is typically 20 to 30% too narrow, by our tests."], "caution": "Some of these results are doubtful; see the notes after them.", "structure": {"cell": {"a": 5.537, "b": 9.543, "c": 5.524}, "sites": [["Si", "4a", 0, 0, 0.25], ["S", "8j", 0.211, 0.1184, 0]], "relaxed_in": "r²SCAN+rVV10", "starting_structure": "a measured one from the Crystallography Open Database"}, "values": {"host_band_gap_eV": 3.84, "stable_charges": [1, 0, -1], "transition_levels": [{"charges": "+1/0", "above_valence_band_eV": 2.0, "below_conduction_band_eV": 1.84}, {"charges": "0/-1", "above_valence_band_eV": 2.89, "below_conduction_band_eV": 0.95}], "formation_energy_with_fermi_level_at_valence_band_top_eV": {"+1": -0.15, "0": 1.85, "-1": 4.74}, "formation_energy_with_fermi_level_in_mid_gap_eV": 1.77, "growth_for_these_energies": {"favours_the_defect": "most", "chemical_potentials_from_elements_at_0_K_eV": {"Cl": -1.88, "S": -1.12}, "in_equilibrium_with": ["elemental Si", "solid SiCl₄ from the Materials Project"]}, "unpaired_electrons": {"+1": 0, "0": 1, "-1": 0}, "capture_of_a_carrier": {"charge_before": 0, "captures": "hole", "zero_phonon_line_eV": 2.0, "relaxation_energy_eV": 1.32, "mean_phonon_energy_meV": 26, "huang_rhys_factor": 50.8, "classical_barrier_to_nonradiative_capture_eV": 0.09, "emission_peak_if_radiative_eV": 0.68, "emission_width_at_300_K_eV": 0.64}}, "ground_state": {"method": "r²SCAN+rVV10", "program": "our DFT code", "energy_above_hull_meV_per_atom": 7, "magnetic_order": "none"}, "notes_on_the_results": {"notes": ["Aligned by the mean electrostatic potential, HSE06's valence-band top lies 0.45 eV below r²SCAN+rVV10's, and its conduction-band bottom 0.29 eV above r²SCAN+rVV10's, whose gap is 3.10 eV with the supercell's settings. Unless it is said below, a deep level stays put while those edges move, so its depth changes by that edge's shift.", "At a charge of +1, it has 2 Si at 2.23 Å, where S had 2 Si at 2.13 Å. At a charge of 0, with one unpaired electron and 51% of the atoms' spin on one Si, it has 1 Si at 2.07 Å, where S had 2 Si at 2.13 Å, and lies 0.6 Å off the site. At a charge of −1, it has 1 Si at 2.07 Å, where S had 2 Si at 2.13 Å, and lies 1.1 Å off the site, and one Si atom has moved 1.0 Å off its site.", "At a charge of 0 the defect can capture a hole from the valence-band top, which frees 2.00 eV. The atoms then move, by 7.4 amu^½ Å in mass-weighted distance, and give 1.32 eV to phonons, so the emission peaks at 0.68 eV. Of that relaxation, 0.07 eV is the correction for the cell's size, mostly for the ions' polarisation beyond it. The motion and its forces are only those within the cell. By the forces that set off that motion, the phonons' mean energy is 26 meV, and so the Huang–Rhys factor is 51. That makes the band 0.43 eV wide at half its height in the cold, and 0.64 eV at 300 K. The two states' parabolas cross 0.09 eV up, which is the classical barrier to capture without light. Any error in HSE06's gap passes into these energies. Stiff modes rule the phonons' mean energy, so the Huang–Rhys factor is a lower bound. In our tests in GaN, this method's emission peaks were 0.15 to 0.9 eV too low.", "Cl₂ is taken as no richer than at 1000 K and 1 bar, and all else is at 0 K. With the Fermi level less than 0.15 eV above the valence-band top its energy is below zero, so it would form until it had pushed the Fermi level back.", "Only the nearest neighbours are listed, so longer bonds may be left out. HSE06 often makes so wide a gap too narrow, by a few tenths of an eV or, in the widest, by over 2 eV, so levels may lie further from one edge or both than is given, and one just inside the true gap may be missed. The edges' error also passes into the formation energies of charged states, and of those with a shallow or localised carrier."]}, "run_times": {"this_property": ["Our DFT code, r²SCAN single point, 2 runs (6 atoms): 6 s (72 k-points) and 8 s (245 k-points) on 4 vCPUs (AMD EPYC).", "Our DFT code, r²SCAN single point with band energies, 3 runs (6 atoms): from 6 s (72 k-points, bands at 18 k-points) to 11 s (72 k-points, bands at 97 k-points) on 4 vCPUs (AMD EPYC), summing to 24 s.", "Our DFT code, HSE06 single point with band energies (6 atoms, 32 k-points, bands at 2 k-points): 6 s on 16 vCPUs (AMD EPYC).", "Our DFT code, r²SCAN DFPT Γ-point phonons, permittivity and Born charges with their ground state (6 atoms, 72 k-points, further k-points of its own for the field's response): 10 s on 16 vCPUs (AMD EPYC).", "pydefect, finite-size charge corrections, 10 runs: 2 to 3 s each on 4 vCPUs, summing to 25 s.", "Its runs, timed or not, include those on the perfect crystal, and any on an element, but not those behind its hull of competing phases."]}}